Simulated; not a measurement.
{"material": "A free film of monoclinic (P2₁/c) ZrO2 with (001) faces, 6 layers of cations thick, in a 2×1 cell, at its crystal's own lattice, bare, doped with 1 × (1 Sr for Zr and 1 O vacancy) in the cell", "series": ["A free film of ZrO2, 6 layers of cations thick, with 4 in each, at its crystal's own lattice, doped with 1 × (1 Sr for Zr and 1 O vacancy) in the cell. What changes is the phase and its face.", "A free film of a compound in the phase monoclinic (P2₁/c) with (001) faces, 6 layers of cations thick, in a 2×1 cell, at its crystal's own lattice, bare, doped with 1 × (1 Sr for the host's cation and 1 O vacancy) in the cell. What changes is the compound.", "A free film of monoclinic (P2₁/c) ZrO2 with (001) faces, 6 layers of cations thick, in a 2×1 cell, at its crystal's own lattice, bare, doped with 1 × (a dopant's neutral group) in the cell. What changes is the dopant."], "method": "Plane-wave PAW DFT in VASP 6.6.1, with static nuclei and a 600 eV cutoff, on a neutral periodic film of Zr23SrO47 with 14 Å of vacuum and a dipole correction. It was cut from the crystal's r²SCAN+rVV10 structure (indexed on a cell of 5.130, 5.234 and 5.291 Å at 90.0°, 99.1° and 90.0°), with a face of 10.259 × 5.234 Å at 90.0°. Energies are on a 1×2 k-mesh that is shifted off Γ. Levels are on a 1×2 one with Γ, which can miss a band's edge, and so are HSE06's energies, as differences from r²SCAN+rVV10's. One-shot HSE06 is HSE06's energy and levels on r²SCAN+rVV10's orbitals, without self-consistency. There is no vibrational energy, substrate or electrode. The cell has 24 cation sites, 4 in each layer, so the dopants aren't dilute. At each depth the learned potential PET-MAD, with an electrostatic term of ours, searched their sites and surroundings, from the undoped film's r²SCAN+rVV10 structure. The dopants stay in the named layers of cations, or for an anion beside them, and anything that only balances their charge may lie about a layer further. The middle is only 2 layers under a face's, so it isn't the bulk. It is both central layers, which dopants may share, so the sign of the vacuum's step there can depend on which the search took. r²SCAN+rVV10 relaxed the lowest few, with every atom free and steps from PET-MAD, and the other functionals' values are single points on the lowest that keeps the phase, or failing that the lowest. For the solution energy the undoped film takes up 1 cation of rock-salt SrO and gives off 1 cation of monoclinic ZrO2. By our own mark, a doped film keeps its phase if the bonds of the half of its cations that lie furthest from the dopants are, as vectors, within 0.16 Å of the undoped film's on average.", "known_errors": ["r²SCAN+rVV10's segregation energies, against 4 estimated from annealed surfaces (Y in ZrO2 and Al2O3, Ca in MgO and Mg in Al2O3): 143% off on average (our mark is 50%), and 3 are too large in size; 4 of 4 have the right sign. This missed our marks. Their trends across dopants, and the solution energies, are unchecked.", "The crystals' ionisation energies in HSE06, one-shot or self-consistent, against 9 from photoemission on oxides and GaN: 7% off on average (our mark is 10%), and 3 are too large in size; the changes between them are 71% off (mark 50%), and 24 of 27 go the right way. This missed our marks.", "A search with twice the effort, from another seed, found a lower form, by over 0.05 eV a cell, in 3 of 35 of the dopants' depths that keep their phase. The largest gain was 1.05 eV a cell, or 70% of their mean solution energy.", "In PBEsol, Quantum ESPRESSO's energies for each area differ from VASP's by 1.1% on average, in 82 of our bare films.", "On average over the 319 of our bare ZrO2 films that had both, one-shot HSE06 differs from self-consistent HSE06 by 0.2% in the energy for each area, +0.05 eV (+0.6%) in the ionisation energy and +0.12 eV (+2.4%) in the gap.", "A dopant's own empty level may be further off. One-shot gaps are wider than self-consistent ones by 10% in TiO2, 32% in CeO2, and within 5% of them in our other compounds that had both.", "A doped film often has several nearly tied forms, and which is lowest can change the vacuum's step by 1 eV, or as much as its whole size."], "doubts": ["Some of these results are doubtful; see the notes after them."], "thickness_at_the_crystal's_density_nm": 1.57, "segregation_energy_eV_per_Sr": {"about": "The film's energy with the dopants there, over that with them in its middle.", "in the top layer": {"r²SCAN+rVV10": -2.098, "r²SCAN": -2.057, "PBEsol": -1.942, "LDA": -2.107, "one-shot HSE06": -2.055, "methods_agree_on_the_sign": "yes"}, "in the second layer": {"r²SCAN+rVV10": -0.657, "r²SCAN": -0.76, "PBEsol": -0.626, "LDA": -0.487, "one-shot HSE06": -0.92, "methods_agree_on_the_sign": "yes"}}, "about_the_edges": "Against the vacuum beside each face. The film's own edges are its last filled and first empty levels, wherever in the film they lie.", "the_undoped_film's_own_edges_eV": {"r²SCAN+rVV10": {"top": {"ionisation_energy": 8.11, "electron_affinity": 3.84}, "bottom": {"ionisation_energy": 8.11, "electron_affinity": 3.84}, "gap": 4.27}, "one-shot HSE06": {"top": {"ionisation_energy": 8.86, "electron_affinity": 3.36}, "bottom": {"ionisation_energy": 8.87, "electron_affinity": 3.37}, "gap": 5.5}}, "about_the_sites": "Coordinations are Hoppe's effective ones, with their weighted bond lengths, and charges are Bader's. A vacancy's place is the undoped film's O site that is left over when the others are paired with the doped film's anions. Those often move so that two or more sites share the vacancy, and another of them, a few Å away, could then as well have been given.", "with_the_dopants": {"in the top layer": {"search": "PET-MAD relaxed 582 starts, of which 0 left the phase, and r²SCAN+rVV10 relaxed 1. Of PET-MAD's starts, 10 came from the forms that like dopants or hosts take.", "r²SCAN+rVV10_change_in_the_bonds_far_from_them_A": 0.04, "that_change_in_each_layer_from_the_top_A": [0.69, 0.29, 0.12, 0.06, 0.04, 0.03], "solution_energy_eV_per_Sr": {"r²SCAN+rVV10": -1.091, "r²SCAN": -1.002, "PBEsol": -1.04, "LDA": -1.315, "one-shot HSE06": -0.953, "methods_agree_on_the_sign": "yes"}, "change_from_the_undoped_film_in_the_top's_vacuum_over_the_bottom's_eV": {"r²SCAN": -1.79, "PBEsol": -1.69, "LDA": -1.69}, "the_film's_own_edges_eV": {"r²SCAN+rVV10": {"top": {"ionisation_energy": 6.2, "electron_affinity": 2.25}, "bottom": {"ionisation_energy": 7.99, "electron_affinity": 4.04}, "gap": 3.95}, "one-shot HSE06": {"top": {"ionisation_energy": 6.97, "electron_affinity": 2.03}, "bottom": {"ionisation_energy": 8.76, "electron_affinity": 3.82}, "gap": 4.95}}, "r²SCAN+rVV10_sites": [{"what": "Sr", "depth_under_the_top_layer_A": -0.19, "coordination": 4.4, "bond_A": 2.464, "bader_charge_e": 1.63}, {"what": "O vacancy", "depth_under_the_top_layer_A": -1.08, "distances_to_those_before_A": [2.15]}]}, "in the second layer": {"search": "PET-MAD relaxed 594 starts, of which 41 left the phase, and r²SCAN+rVV10 relaxed 3. Of PET-MAD's starts, 22 came from the forms that like dopants or hosts take. The others ended +0.03 and +0.19 eV from this one.", "r²SCAN+rVV10_change_in_the_bonds_far_from_them_A": 0.01, "that_change_in_each_layer_from_the_top_A": [0.47, 0.4, 0.07, 0.02, 0.01, 0.01], "solution_energy_eV_per_Sr": {"r²SCAN+rVV10": 0.349, "r²SCAN": 0.294, "PBEsol": 0.276, "LDA": 0.305, "one-shot HSE06": 0.181, "methods_agree_on_the_sign": "yes"}, "change_from_the_undoped_film_in_the_top's_vacuum_over_the_bottom's_eV": {"PBEsol": -0.94, "LDA": -0.95}, "the_film's_own_edges_eV": {"r²SCAN+rVV10": {"top": {"ionisation_energy": 7.09, "electron_affinity": 2.87}, "bottom": {"ionisation_energy": 8.11, "electron_affinity": 3.89}, "gap": 4.22}, "one-shot HSE06": {"top": {"ionisation_energy": 7.84, "electron_affinity": 2.45}, "bottom": {"ionisation_energy": 8.86, "electron_affinity": 3.48}, "gap": 5.39}}, "r²SCAN+rVV10_sites": [{"what": "Sr", "depth_under_the_top_layer_A": 2.26, "coordination": 6.4, "bond_A": 2.465, "bader_charge_e": 1.59}, {"what": "O vacancy", "depth_under_the_top_layer_A": 1.44, "distances_to_those_before_A": [1.91]}]}, "in the middle": {"search": "PET-MAD relaxed 592 starts, of which 216 left the phase, and r²SCAN+rVV10 relaxed 4. Of PET-MAD's starts, 16 came from the forms that like dopants or hosts take. The others ended -0.56 (out of the phase), +0.24 and +0.32 eV from this one.", "r²SCAN+rVV10_change_in_the_bonds_far_from_them_A": 0.11, "that_change_in_each_layer_from_the_top_A": [0.27, 0.52, 0.73, 0.23, 0.06, 0.03], "solution_energy_eV_per_Sr": {"r²SCAN+rVV10": 1.006, "r²SCAN": 1.055, "PBEsol": 0.902, "LDA": 0.792, "one-shot HSE06": 1.102, "methods_agree_on_the_sign": "yes"}, "change_from_the_undoped_film_in_the_top's_vacuum_over_the_bottom's_eV": {"r²SCAN": -0.58, "PBEsol": -0.54, "LDA": -0.55}, "the_film's_own_edges_eV": {"r²SCAN+rVV10": {"top": {"ionisation_energy": 7.53, "electron_affinity": 3.78}, "bottom": {"ionisation_energy": 8.12, "electron_affinity": 4.36}, "gap": 3.75}, "one-shot HSE06": {"top": {"ionisation_energy": 8.28, "electron_affinity": 3.32}, "bottom": {"ionisation_energy": 8.87, "electron_affinity": 3.91}, "gap": 4.96}}, "r²SCAN+rVV10_sites": [{"what": "Sr", "depth_under_the_top_layer_A": 5.1, "coordination": 6.5, "bond_A": 2.461, "bader_charge_e": 1.6}, {"what": "O vacancy", "depth_under_the_top_layer_A": 4.04, "distances_to_those_before_A": [2.45]}]}}, "r²SCAN+rVV10_structure_with_the_dopants_in_the_top_layer": {"cell_A": [[10.259, 0.0, 0.0], [0.0, 5.234, 0.0], [0.0, 0.0, 29.4]], "fractional_positions": {"O": "0.7220 0.6874 0.7618; 0.6142 0.1527 0.7499; 0.9589 0.2009 0.7467; 0.4230 0.5996 0.7184; 0.9266 0.7184 0.6992; 0.2216 0.2487 0.6851; 0.7470 0.2703 0.6778; 0.1943 0.7462 0.6762; 0.6911 0.7767 0.6722; 0.4968 0.2784 0.6608; 0.9963 0.3110 0.6500; 0.4635 0.8097 0.6189; 0.9678 0.8155 0.6114; 0.2790 0.2545 0.5969; 0.7774 0.2691 0.5902; 0.2342 0.7440 0.5863; 0.7333 0.7581 0.5827; 0.5422 0.1978 0.5660; 0.0517 0.1828 0.5639; 0.5084 0.6956 0.5245; 0.0087 0.6885 0.5230; 0.3196 0.2454 0.5061; 0.8203 0.2482 0.5027; 0.2764 0.7571 0.4965; 0.7785 0.7577 0.4930; 0.5859 0.3059 0.4760; 0.0887 0.3105 0.4755; 0.5591 0.7948 0.4318; 0.0535 0.8030 0.4312; 0.3611 0.2506 0.4165; 0.8597 0.2590 0.4147; 0.3194 0.7417 0.4079; 0.8217 0.7539 0.4024; 0.1242 0.2028 0.3871; 0.6223 0.2231 0.3860; 0.1224 0.7363 0.3367; 0.6199 0.7820 0.3341; 0.8927 0.2596 0.3290; 0.3782 0.1852 0.3275; 0.3806 0.6961 0.3230; 0.8764 0.7653 0.3118; 0.1630 0.2911 0.2942; 0.6554 0.3380 0.2927; 0.1031 0.7895 0.2462; 0.3926 0.8378 0.2413; 0.6712 0.8323 0.2405; 0.9029 0.2896 0.2382", "Zr": "0.7962 0.9863 0.7296; 0.6116 0.4892 0.7194; 0.0593 0.4451 0.7084; 0.3430 0.5306 0.6466; 0.8381 0.5616 0.6369; 0.1312 0.0277 0.6290; 0.6254 0.0590 0.6263; 0.3848 0.9572 0.5535; 0.8903 0.9642 0.5495; 0.1680 0.4581 0.5388; 0.6686 0.4613 0.5361; 0.4277 0.5448 0.4625; 0.9305 0.5414 0.4602; 0.2091 0.0409 0.4489; 0.7115 0.0497 0.4467; 0.4698 0.9562 0.3728; 0.9755 0.9605 0.3696; 0.2566 0.4439 0.3585; 0.7439 0.4795 0.3571; 0.2502 0.9341 0.2825; 0.0110 0.5167 0.2776; 0.5367 0.6503 0.2738; 0.7874 0.0700 0.2729", "Sr": "0.3869 0.0382 0.7279"}}, "notes_on_the_results": {"doubts": ["The film with the dopants in the middle is only metastable. Another, in which the bonds far from them change by 0.34 Å, lies 0.56 eV a cell lower in r²SCAN+rVV10. No barrier towards the lower film was calculated, so this one may only rest on a shoulder on the way there.", "PET-MAD hasn't shown that the film with the dopants in the middle returns to its phase with the host's own atoms put back, so its values may include a lasting rearrangement of the host.", "The undoped film may have such a lower form too, whether or not its own record has found one, so this doesn't show that the dopants cause it."]}, "run_times": ["a crystal's r²SCAN+rVV10 relaxation in VASP, with steps from PET-MAD, 10 runs (12 to 24 atoms): 274 to 1,537 s each on 16 vCPUs (AMD EPYC, Intel Xeon).", "a search of the faces with the learned potential PET-MAD, 4 runs (36 to 72 atoms): 185 to 308 s each on 16 vCPUs (AMD EPYC, Intel Xeon).", "a film's r²SCAN+rVV10 relaxation in VASP, with steps from PET-MAD, 12 runs (36 to 72 atoms): 556 to 1,267 s each on 16 vCPUs (AMD EPYC, Intel Xeon).", "a crystal's r²SCAN+rVV10 relaxation in VASP, with steps from PET-MAD, 3 runs (2 to 12 atoms): 77 to 446 s each on 8 vCPUs (AMD EPYC, Intel Xeon).", "a search of the dopants' sites with the learned potential PET-MAD, 12 runs (71 atoms): 183 to 473 s each on 32 vCPUs (AMD EPYC, Intel Xeon).", "a search of the dopants' sites with the learned potential PET-MAD, 11 runs (71 atoms): 26 to 188 s each on 8 vCPUs (AMD EPYC, Intel Xeon).", "a film's single points in VASP, in r²SCAN+rVV10, r²SCAN, PBEsol and the LDA, with Bader's charges by critic2, 4 runs (71 to 72 atoms): 1,531 to 2,112 s each on 16 vCPUs (AMD EPYC).", "a film's one-shot HSE06 single point in VASP, after one in r²SCAN+rVV10, 4 runs (71 to 72 atoms): 1,099 to 1,360 s each on 16 vCPUs (AMD EPYC, Intel Xeon).", "a crystal's single points in VASP, in r²SCAN+rVV10, r²SCAN, PBEsol and the LDA, with Bader's charges by critic2, 2 runs (2 to 24 atoms): 99 to 558 s each on 8 vCPUs (AMD EPYC).", "a crystal's one-shot HSE06 single point in VASP, after one in r²SCAN+rVV10 (24 atoms): 138 s on 16 vCPUs (AMD EPYC).", "a crystal's one-shot HSE06 single point in VASP, after one in r²SCAN+rVV10, 2 runs (2 to 12 atoms): 41 to 197 s each on 8 vCPUs (AMD EPYC).", "a crystal's single points in VASP, in r²SCAN+rVV10, r²SCAN, PBEsol and the LDA, with Bader's charges by critic2 (12 atoms): 179 s on 16 vCPUs (AMD EPYC)."]}